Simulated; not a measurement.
{"formula": "CuCo2O4", "space_group": "Cm", "property": "electric field gradients and quadrupole couplings", "method": {"name": "r²SCAN+U (U = 3 eV on Cu and 2.3 eV on Co)", "program": "dft", "known_error": "In our tests on 74 crystals, none a known magnet or with a U, 83 quadrupole couplings lay typically 10% from the measured ones, but small ones can be far off, and in four salts with nearly degenerate d orbitals Fe's Mössbauer splittings were mostly 1.6 to 3 times too large."}, "notes": ["The gradients are for atoms at rest. Vzz is the tensor's principal value of largest size. A coupling is the size of eQVzz/h, for the isotope's tabulated quadrupole moment Q (Stone, IAEA, INDC(NDS)-0833, 2021). A site's number counts its element's sites in the structure's order.", "The gradients are those of the magnetic state, whose order, uneven filling of the orbitals or slight distortion can give a site a gradient or an asymmetry that the structure's symmetry forbids. Where it makes a site's atoms differ, the largest is given. An NQR line leaves out the hyperfine field of that order, which would split it.", "The remaining notes are on the crystal's structure and ground state.", "In our tests on ten oxides and oxychlorides of divalent Cu, the gap in r²SCAN with a U missed measured ones by 0.4 eV on average, and was from 1.0 too narrow to 0.4 too wide.", "r²SCAN+U can choose the wrong magnetic order, or give one to a crystal that really has none.", "Where Cu is beyond divalent, the gap and the moments can be false: r²SCAN with a U gave both to LaCuO₃, whose films are paramagnetic metals (Wang et al., arXiv:2504.07369, 2025).", "With a U, an order of the d orbitals can distort a crystal far more than it really does."], "caution": "Some of these results are doubtful; see the notes after them.", "structure": {"cell": {"a": 9.769, "b": 5.782, "c": 5.867, "beta": 126.47}, "sites": [["Cu", "2a", 0, 0, 0], ["Cu", "2a", 0.3644, 0, 0.1144], ["Co", "2a", 0.0012, 0, 0.4998], ["Co", "2a", 0.6266, 0, 0.8742], ["Co", "4b", 0.2509, 0.2507, 0.4989], ["O", "2a", 0.2469, 0, 0.7089], ["O", "2a", 0.2512, 0, 0.2884], ["O", "2a", 0.7532, 0, 0.7142], ["O", "2a", 0.7599, 0, 0.2898], ["O", "4b", 0.0077, 0.2201, 0.2652], ["O", "4b", 0.4916, 0.2788, 0.7327]], "relaxed_in": "r²SCAN+U (U = 3 eV on Cu and 2.3 eV on Co)", "starting_structure": "a calculated one from the Alexandria database"}, "values": {"sites": {"Cu1": {"Vzz_1e21_V_per_m2": -1.42, "asymmetry": 0.47, "Vzz_axis": "at 55° to its shortest bond (to O)", "isotope": "63Cu", "quadrupole_coupling_size_MHz": 7.58, "highest_NQR_line_MHz": 3.93}, "Cu2": {"Vzz_1e21_V_per_m2": -19.3, "asymmetry": 0.78, "Vzz_axis": "at 62° to its shortest bond (to O)", "isotope": "63Cu", "quadrupole_coupling_size_MHz": 103, "highest_NQR_line_MHz": 56.4}, "Co1": {"Vzz_1e21_V_per_m2": 1.36, "asymmetry": 0.1, "isotope": "59Co", "quadrupole_coupling_size_MHz": 13.8, "highest_NQR_line_MHz": 2.96}, "Co2": {"Vzz_1e21_V_per_m2": 3.31, "asymmetry": 0.23, "isotope": "59Co", "quadrupole_coupling_size_MHz": 33.6, "highest_NQR_line_MHz": 7.16}, "Co3": {"Vzz_1e21_V_per_m2": 1.3, "asymmetry": 0.6, "isotope": "59Co", "quadrupole_coupling_size_MHz": 13.2, "highest_NQR_line_MHz": 2.72}, "O1": {"Vzz_1e21_V_per_m2": 1.37, "asymmetry": 0.74, "isotope": "17O", "quadrupole_coupling_size_MHz": 0.851, "highest_NQR_line_MHz": 0.235}, "O2": {"Vzz_1e21_V_per_m2": 2.07, "asymmetry": 0.68, "isotope": "17O", "quadrupole_coupling_size_MHz": 1.28, "highest_NQR_line_MHz": 0.356}, "O3": {"Vzz_1e21_V_per_m2": -0.81, "asymmetry": 0.3, "isotope": "17O", "quadrupole_coupling_size_MHz": 0.504, "highest_NQR_line_MHz": 0.149}, "O4": {"Vzz_1e21_V_per_m2": -0.28, "asymmetry": 0.65, "isotope": "17O", "quadrupole_coupling_size_MHz": 0.173, "highest_NQR_line_MHz": 0.049}, "O5": {"Vzz_1e21_V_per_m2": 1.35, "asymmetry": 0.98, "isotope": "17O", "quadrupole_coupling_size_MHz": 0.835, "highest_NQR_line_MHz": 0.222}, "O6": {"Vzz_1e21_V_per_m2": -0.49, "asymmetry": 0.88, "isotope": "17O", "quadrupole_coupling_size_MHz": 0.301, "highest_NQR_line_MHz": 0.081}}}, "ground_state": {"method": "r²SCAN+U", "program": "dft", "energy_above_hull_meV_per_atom": 30, "magnetic_order": "antiferromagnetic"}, "notes_on_the_results": {"notes": ["By Löwdin's projections, Cu1's d orbitals hold 9.09 electrons, and dxy + dx²−y² − (dxz + dyz)/2 − dz² is +0.04, with z along the axis of Vzz; Cu2's d orbitals hold 9.27 electrons, and dxy + dx²−y² − (dxz + dyz)/2 − dz² is −0.57, with z along the axis of Vzz. These counts move charge from anions to cations, so they compare only between sites with like neighbours, and to about 0.03 electron. A positive imbalance makes Vzz more positive, but uneven p orbitals, which aren't counted, often outweigh it.", "Where the asymmetry is near 1, Vzz's sign and axis say little.", "The remaining notes are on the crystal's structure and ground state.", "The crystal's relaxation began in space group R3m with 14 atoms in the primitive cell, and didn't keep that symmetry.", "Another structure of this formula, one from the Materials Project in space group I4_1/amd, lies 28 meV per atom below the crystal.", "The electrons with a U may settle in several states, and this is the lowest that a search found in this cell."]}, "run_times": {"this_property": ["r²SCAN+U single point with electric field gradients (28 atoms, 192 k-points, spin-polarised): 5.0 min on 16 vCPUs (AMD EPYC).", "r²SCAN+U single point (28 atoms, 192 k-points, spin-polarised): 5.4 min on 16 vCPUs (AMD EPYC).", "Together these used 2.8 vCPU-hours."]}}